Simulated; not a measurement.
{"material": "amorphous SiO₂/largely crystalline HfO₂ with an oxide layer of Li, at 3.6×10¹⁴ cations/cm²", "family": "thinner and thicker dipole layers between amorphous silica and largely crystalline hafnia", "design": {"dopant": "Li", "codopant": null, "share": 50, "cations": 4}, "added_cations_1e14_per_cm2": {"Li": 3.63}, "method": "Learned potentials made this structure. NEP89 quenched the two films, and PET-MAD relaxed them, and then, with every mass set to 25 u, melted the middle of the stack at 5000 K, held it at 3200 K for 4.5 ps, cooled it to 1400 K in 9 ps and then to 100 K, and relaxed it. r²SCAN at 500 eV (PAW, Γ point, dipole correction) then relaxed it for up to 12 steps, towards 0.12 eV/Å. Atoms tagged 0 stayed where the potentials put them, and those tagged 2 moved as one body. The undoped stacks' and crystalline oxides' values were calculated beforehand in the DFT code, with the same PAW files. A threshold shift is the vacuum step of a blank, which is the same stack with a layer of HfO₂, less this stack's. The blank's layer has as many cations as this one. What HSE06 adds to the blank is taken from a blank with eight. No cell was tested for whether bonds still join the silica to the hafnia.", "check_against_measurements": "At this dose the method failed its check. With La, Al and Y, mean shifts from the blank were 0.165 V off, where predicting no shift gives 0.166, though the three came out in the measured order. From the stack with no layer, which wasn't the check's zero, they were 0.05 V off. The measured values were interpolated or scaled from other doses, and the other elements and quantities are unchecked at this one. No measured shift was compared for Li.", "limits": "There is no silicon channel, gate metal or fixed charge, and the layer was put at the interface by hand. The potentials have no explicit long-range electrostatics. PET-MAD's energies favour large dipoles more than r²SCAN's do, so it probably exaggerates differences between layers. The slab's free faces can set its gap. The melt's height is fixed by an assumed volume for each oxide, which the added thickness mostly repeats.", "note": "This is one small glass. Its step scatters from glass to glass by 0.6 to 1.2 V, depending on the layer, so only the mean of many is a prediction. A state's shares are as the DFT code divides it among the atoms, and another division would give other shares.", "zero_of_the_shifts": "The blank only adds HfO₂ to HfO₂, which should shift nothing, yet its vacuum step lies 0.21 ± 0.05 V from that of the stack with no layer, for an unknown cause. So the zero of these shifts is unsure by about that much, and those from the blank were mostly more negative than the measured ones.", "threshold_shift_of_all_cells_V": {"mean": -0.721, "standard_error": 0.085, "cells": 127, "mean_from_the_stack_with_no_layer": -0.509}, "r2SCAN": {"vacuum_step_hafnia_less_silica_eV": -0.445, "slab_gap_eV": 4.506, "highest_filled_state_shares": {"O": 0.95, "Si": 0.0, "Hf": 0.04, "Li": 0.0}, "lowest_empty_state_shares": {"O": 0.65, "Si": 0.18, "Hf": 0.13, "Li": 0.04}, "threshold_shift_V": -0.984, "largest_force_left_eV_per_angstrom": 0.084, "dopants": {"Li": {"effective_coordination_number": 2.97, "oxygen_bond_angstrom": 1.973, "share_of_its_oxygens_on_Si": 0.77, "share_of_its_oxygens_on_Hf": 0.77}}, "Si_O_Si_bridges": 41, "oxygens_on_one_Si": 14, "O_O_bonds": 0}, "structure_from_the_learned_potentials": {"cell_angstrom": [10.5, 10.5, 27.0], "elements": "O O O O O Si Si O O O O O O O Si O O Si O O O Si Si Si Si O O Si O O O Si O Si O O O O O O O Si O O O Si O Si O O Si Si O O Si O Si O O Si Si O O O Si O Si O O Si O Si O O O O Hf Hf O Hf Hf O O O O O O O O Hf O O Hf Hf O Hf O Hf Hf O O O Hf O Hf Hf O Hf O Hf O O O O Hf O Hf Hf O Hf O Hf O Hf O O O O O O O O O O O O O O O Hf Hf Hf O O Li Li Li O O Li", "tags": "000100001100000111100001011101001111100100100110101111101101001110011110211212212211111222212122211111211222112122121222111211122212112221212112111111", "positions_angstrom": [[8.595, 2.858, 5.276], [7.49, 2.323, 7.586], [4.572, 2.184, 7.87], [5.114, 5.902, 11.465], [8.938, 7.068, 8.527], [7.246, 3.088, 6.177], [4.482, 1.883, 6.281], [7.182, 4.684, 6.459], [7.391, 3.694, 11.679], [3.178, 1.782, 10.128], [0.291, 10.341, 7.94], [3.583, 8.041, 5.824], [9.866, 8.601, 6.234], [5.073, 6.066, 6.388], [10.054, 2.414, 5.878], [9.824, 4.259, 12.149], [2.828, 4.63, 12.407], [4.614, 1.582, 9.347], [5.911, 2.29, 10.005], [5.875, 2.416, 5.597], [7.478, 7.368, 6.426], [3.532, 6.531, 6.428], [8.811, 2.454, 8.508], [5.339, 7.496, 11.267], [6.568, 6.095, 6.962], [8.912, 3.679, 9.53], [2.702, 9.808, 10.644], [1.483, 2.432, 16.016], [2.935, 6.519, 7.948], [3.563, 4.679, 9.795], [10.207, 0.818, 5.54], [3.209, 9.513, 6.411], [1.611, 3.081, 14.529], [10.202, 10.247, 11.892], [0.168, 9.098, 12.937], [0.144, 1.492, 16.123], [8.957, 1.131, 9.408], [2.65, 5.409, 5.614], [6.499, 6.269, 8.583], [4.934, 10.489, 9.402], [4.184, 0.282, 6.036], [2.167, 3.931, 6.155], [1.17, 5.726, 9.852], [8.343, 9.506, 8.053], [10.048, 2.59, 7.488], [7.643, 6.775, 9.618], [4.834, 3.404, 11.963], [9.527, 10.202, 8.95], [8.478, 5.88, 10.661], [0.786, 3.398, 5.452], [4.032, 4.719, 11.322], [2.47, 0.799, 11.267], [9.845, 9.475, 10.404], [4.355, 7.982, 10.075], [0.483, 7.881, 14.044], [2.064, 4.099, 7.79], [3.768, 9.364, 9.506], [3.152, 1.206, 12.659], [1.741, 9.798, 5.816], [8.719, 4.3, 10.992], [8.673, 8.107, 7.258], [3.147, 9.31, 8.014], [2.022, 7.392, 13.779], [5.106, 8.072, 12.762], [7.687, 0.994, 13.485], [3.262, 2.797, 5.75], [2.335, 5.307, 8.86], [6.858, 7.776, 10.645], [6.471, 1.295, 12.396], [6.208, 2.618, 11.546], [8.983, 0.603, 12.535], [0.245, 10.005, 6.35], [3.998, 2.803, 21.658], [5.24, 0.825, 15.952], [3.449, 8.669, 15.722], [1.557, 2.802, 21.718], [3.658, 8.12, 17.658], [2.706, 4.551, 21.292], [9.206, 8.051, 19.704], [3.323, 2.951, 13.606], [0.118, 6.301, 20.194], [9.247, 9.806, 21.654], [9.927, 2.87, 18.13], [7.194, 4.243, 16.887], [7.279, 5.605, 14.426], [7.518, 1.289, 16.955], [0.853, 0.836, 11.48], [9.246, 2.806, 21.656], [6.805, 2.803, 21.711], [2.705, 1.051, 21.291], [6.486, 1.054, 19.893], [5.297, 9.676, 17.962], [7.952, 4.553, 21.285], [6.304, 2.628, 16.003], [1.557, 9.8, 21.717], [0.12, 2.803, 20.188], [9.209, 1.06, 19.7], [9.07, 4.947, 14.026], [6.592, 9.852, 16.276], [2.614, 1.257, 16.133], [4.788, 3.223, 14.83], [7.717, 2.343, 14.401], [2.705, 8.05, 21.294], [0.214, 8.34, 15.598], [6.457, 6.13, 16.218], [5.368, 6.304, 20.184], [6.482, 4.554, 19.894], [7.953, 8.052, 21.286], [8.185, 6.675, 17.039], [9.167, 4.699, 17.547], [3.958, 1.054, 19.706], [4.302, 5.818, 15.628], [6.806, 6.304, 21.709], [3.999, 9.806, 21.663], [3.902, 7.391, 14.41], [3.957, 8.057, 19.707], [9.726, 8.034, 17.393], [7.955, 1.054, 21.283], [1.234, 1.052, 19.902], [0.121, 9.801, 20.187], [2.561, 6.463, 17.758], [3.555, 4.836, 17.52], [0.052, 9.817, 18.08], [5.368, 2.803, 20.185], [4.88, 2.81, 17.813], [5.225, 6.295, 17.986], [2.707, 9.796, 17.966], [1.232, 4.554, 19.906], [1.559, 6.301, 21.724], [4.001, 6.304, 21.66], [8.316, 9.446, 17.111], [6.806, 9.804, 21.712], [10.413, 6.231, 18.098], [6.028, 8.012, 15.496], [9.203, 4.559, 19.701], [3.955, 4.557, 19.704], [9.247, 6.302, 21.665], [9.842, 4.476, 15.708], [1.234, 8.047, 19.905], [3.954, 0.864, 17.537], [5.367, 9.804, 20.188], [9.374, 0.962, 17.564], [2.043, 3.588, 17.059], [6.484, 8.054, 19.895], [1.488, 10.057, 16.467], [10.41, 6.982, 9.866], [6.765, 8.432, 13.735], [7.305, 10.167, 14.333], [9.976, 6.654, 13.68], [1.078, 5.024, 11.68]]}, "structure_after_r2SCAN": {"cell_angstrom": [10.5, 10.5, 27.0], "elements": "O O O O O Si Si O O O O O O O Si O O Si O O O Si Si Si Si O O Si O O O Si O Si O O O O O O O Si O O O Si O Si O O Si Si O O Si O Si O O Si Si O O O Si O Si O O Si O Si O O O O Hf Hf O Hf Hf O O O O O O O O Hf O O Hf Hf O Hf O Hf Hf O O O Hf O Hf Hf O Hf O Hf O O O O Hf O Hf Hf O Hf O Hf O Hf O O O O O O O O O O O O O O O Hf Hf Hf O O Li Li Li O O Li", "tags": "000100001100000111100001011101001111100100100110101111101101001110011110211212212211111222212122211111211222112122121222111211122212112221212112111111", "positions_angstrom": [[8.595, 2.858, 5.276], [7.49, 2.323, 7.586], [4.572, 2.184, 7.87], [5.216, 5.943, 11.418], [8.938, 7.068, 8.527], [7.246, 3.088, 6.177], [4.482, 1.883, 6.281], [7.182, 4.684, 6.459], [7.421, 3.799, 11.57], [3.311, 1.771, 10.102], [0.291, 10.341, 7.94], [3.583, 8.041, 5.824], [9.866, 8.601, 6.234], [5.073, 6.066, 6.388], [10.054, 2.414, 5.878], [9.919, 4.259, 12.038], [2.955, 4.717, 12.398], [4.724, 1.552, 9.318], [6.038, 2.257, 9.935], [5.875, 2.416, 5.597], [7.478, 7.368, 6.426], [3.532, 6.531, 6.428], [8.811, 2.454, 8.508], [5.422, 7.53, 11.167], [6.568, 6.095, 6.962], [8.931, 3.728, 9.456], [2.854, 9.808, 10.679], [1.706, 2.829, 15.797], [2.935, 6.519, 7.948], [3.602, 4.726, 9.764], [10.207, 0.818, 5.54], [3.209, 9.513, 6.411], [1.713, 3.527, 14.338], [10.32, 10.372, 11.772], [0.287, 9.258, 12.828], [0.542, 1.699, 15.973], [8.957, 1.135, 9.404], [2.65, 5.409, 5.614], [6.499, 6.269, 8.583], [5.032, 10.457, 9.325], [4.184, 0.282, 6.036], [2.167, 3.931, 6.155], [1.176, 5.732, 9.854], [8.343, 9.506, 8.053], [10.048, 2.59, 7.488], [7.67, 6.779, 9.592], [4.875, 3.406, 11.838], [9.527, 10.202, 8.95], [8.541, 5.928, 10.642], [0.786, 3.398, 5.452], [4.104, 4.77, 11.284], [2.597, 0.823, 11.241], [9.891, 9.498, 10.381], [4.425, 7.952, 9.967], [0.599, 7.991, 13.851], [2.064, 4.099, 7.79], [3.838, 9.362, 9.474], [3.219, 1.24, 12.649], [1.741, 9.798, 5.816], [8.788, 4.341, 10.922], [8.673, 8.107, 7.258], [3.147, 9.31, 8.014], [2.136, 7.515, 13.581], [5.21, 8.22, 12.607], [7.922, 1.246, 13.343], [3.262, 2.797, 5.75], [2.335, 5.307, 8.86], [6.934, 7.838, 10.576], [6.599, 1.416, 12.364], [6.28, 2.687, 11.46], [9.157, 0.831, 12.352], [0.245, 10.005, 6.35], [4.249, 3.168, 21.395], [5.517, 1.164, 15.723], [3.62, 8.921, 15.435], [1.807, 3.167, 21.456], [3.84, 8.539, 17.403], [2.956, 4.917, 21.03], [9.456, 8.416, 19.442], [3.49, 2.982, 13.629], [0.368, 6.666, 19.932], [9.497, 10.172, 21.392], [10.168, 3.211, 17.865], [7.408, 4.585, 16.72], [7.441, 5.804, 14.244], [7.794, 1.622, 16.673], [0.978, 0.908, 11.297], [9.496, 3.171, 21.394], [7.055, 3.169, 21.449], [2.955, 1.416, 21.029], [6.736, 1.419, 19.631], [5.47, 10.059, 17.724], [8.202, 4.918, 21.023], [6.568, 2.995, 15.784], [1.807, 10.165, 21.454], [0.37, 3.168, 19.926], [9.459, 1.425, 19.438], [9.193, 5.058, 13.857], [6.836, 10.168, 16.11], [3.039, 1.831, 15.584], [5.094, 3.537, 14.578], [8.024, 2.652, 14.167], [2.956, 8.415, 21.032], [0.34, 8.501, 15.377], [6.67, 6.47, 16.008], [5.618, 6.669, 19.922], [6.732, 4.919, 19.632], [8.203, 8.418, 21.024], [8.395, 7.007, 16.814], [9.363, 5.046, 17.334], [4.208, 1.419, 19.444], [4.499, 6.062, 15.435], [7.056, 6.669, 21.447], [4.249, 10.171, 21.401], [3.997, 7.56, 14.195], [4.207, 8.423, 19.445], [9.913, 8.358, 17.2], [8.205, 1.419, 21.021], [1.484, 1.418, 19.64], [0.371, 10.166, 19.925], [2.789, 6.851, 17.524], [3.775, 5.222, 17.31], [0.296, 10.143, 17.822], [5.618, 3.168, 19.923], [5.153, 3.167, 17.556], [5.441, 6.662, 17.746], [2.904, 10.266, 17.56], [1.482, 4.919, 19.644], [1.809, 6.666, 21.462], [4.252, 6.669, 21.398], [8.498, 9.785, 17.041], [7.057, 10.169, 21.45], [10.641, 6.569, 17.846], [6.243, 8.34, 15.317], [9.454, 4.924, 19.439], [4.205, 4.922, 19.442], [9.497, 6.668, 21.403], [10.032, 4.705, 15.521], [1.484, 8.413, 19.643], [4.19, 1.293, 17.228], [5.618, 10.169, 19.926], [9.621, 1.294, 17.349], [2.299, 3.86, 16.93], [6.734, 8.42, 19.633], [1.647, 10.444, 16.111], [10.398, 6.97, 10.007], [6.837, 8.804, 13.538], [7.613, 10.428, 14.218], [10.131, 6.758, 13.423], [1.198, 5.049, 11.729]]}, "run_times": ["melt and quench of 2 cells with the learned potential PET-MAD, 64 runs (150 atoms): 2,123 to 4,184 s each on 4 vCPUs (AMD EPYC, Intel Xeon).", "r²SCAN relaxation, 127 runs (150 atoms): 63 to 584 s each on 16 vCPUs (AMD EPYC, Intel Xeon).", "HSE06 single point, 4 runs (150 atoms): 293 to 664 s each on 16 vCPUs (AMD EPYC)."]}